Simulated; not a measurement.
{"formula": "Ba5Se4Br", "space_group": "Immm", "property": "relaxed structure and formation energy", "method": {"name": "r²SCAN+rVV10", "program": "dft"}, "notes": ["A learned potential took the relaxation's first steps, and DFT finished it. No distortion of lower symmetry was looked for, except any that an order of spins or orbitals brings, so the crystal may be unstable against one.", "The hull is built from a list of measured and predicted phases of these elements, in the same method. Most of those were relaxed by a learned potential and then loosely by DFT, which in a few left the potential's cell as it was.", "The states at the Fermi level are averaged over about 0.1 eV.", "A label such as Ba1 counts that element's sites, in the structure's order.", "The formation energy is relative to bcc Ba, trigonal Se and solid Br₂.", "Our list of phases has no other structure of this formula, so none was compared."], "values": {"formation_energy_eV_per_atom": -2.31, "energy_above_hull_meV_per_atom": 9, "cohesive_energy_eV_per_atom": 4.65, "band_gap_eV": 0.0, "states_at_fermi_level_per_eV_per_atom": 0.26, "unenhanced_sommerfeld_coefficient_mJ_per_K2_per_mol_of_atoms": 0.61, "density_g_per_cm3": 5.03, "volume_Å3_per_atom": 35.76, "magnetic_order": "none", "dimensions_of_bonding": 3, "is_polar": false, "nearest_neighbours_Å": {"Ba–Se": 3.2, "Ba–Br": 3.29}, "neighbours": {"Ba1": "4 Se at 3.26 Å and 2 Br at 3.29 Å [BaSe₄Br₂ octahedron]", "Ba2": "6 Se (2 at 3.29, 2 at 3.30 and 2 at 3.32 Å) [BaSe₆ octahedron]", "Ba3": "4 Se (2 at 3.20 and 2 at 3.29 Å) and 2 Br at 3.40 Å [BaSe₄Br₂ octahedron, angles 87 to 94°]", "Se1": "6 Ba (2 at 3.26, 2 at 3.29 and 2 at 3.32 Å)", "Se2": "6 Ba (2 at 3.20, 2 at 3.29 and 2 at 3.30 Å)", "Br": "6 Ba (2 at 3.29 and 4 at 3.40 Å)"}, "lowest_mixture_of_other_formulas": [{"formula": "Ba6Se5Br", "space_group": "C2/m", "share_of_atoms": 0.96, "formation_energy_eV_per_atom": -2.335, "structure_is_from": "Alexandria"}, {"formula": "BaBr2", "space_group": "Pnma", "share_of_atoms": 0.03, "formation_energy_eV_per_atom": -2.556, "structure_is_from": "the Materials Project"}, {"formula": "Ba", "share_of_atoms": 0.01}], "energy_above_that_mixture_meV_per_atom": 9}, "structure": {"cell": {"a": 4.664, "b": 6.578, "c": 23.311}, "sites": [["Ba", "2a", 0, 0, 0], ["Ba", "4i", 0, 0, 0.1993], ["Ba", "4i", 0, 0, 0.3937], ["Se", "4j", 0.5, 0, 0.098], ["Se", "4j", 0.5, 0, 0.2998], ["Br", "2d", 0.5, 0, 0.5]], "relaxed_in": "r²SCAN+rVV10", "before_relaxation": {"source": "a calculated one from the Alexandria database", "space_group": "Immm", "cell": {"a": 4.719, "b": 6.661, "c": 23.625}, "sites": [["Ba", "2a", 0, 0, 0], ["Ba", "4i", 0, 0, 0.1992], ["Ba", "4i", 0, 0, 0.3921], ["Se", "4j", 0.5, 0, 0.0979], ["Se", "4j", 0.5, 0, 0.2995], ["Br", "2d", 0.5, 0, 0.5]]}}, "notes_on_the_results": {"notes": ["Through their 4 Se and 2 Br, Ba1 and Ba3 each share edges with 12 Ba, and corners with 6 Ba (Ba–Br/Se–Ba 173 to 180°). Through its 6 Se, Ba2 shares edges with 12 Ba, and corners with 6 Ba (Ba–Se–Ba 178 to 179°).", "The relaxed crystal is itself among the listed phases, one from Alexandria.", "No moments survive from a start with parallel spins."], "on_the_method": {"known_error": "On compounds with a large volume per atom in our tests, it missed measured formation enthalpies by 0.06 eV per atom and volumes by 1.7% on average. Its competing phases and elements may have used any of our builds. Put on one zero, their energies agreed within 0.13 meV per atom in nine of ten, but about one magnetic run in fifty ended in another state."}}, "run_times": {"relaxation_and_ground_state": ["The learned potential PET-MAD, first guess at the structure, which DFT may not use (10 atoms): 12 s on 4 vCPUs (Intel Xeon).", "r²SCAN+rVV10 single point, 2 runs (10 atoms): 15 s (25 k-points, spin-polarised) and 21 s (96 k-points, light settings) on 4 vCPUs (Intel Xeon).", "r²SCAN+rVV10 single point (10 atoms, 96 k-points, spin-polarised, light settings): 10 s on 16 vCPUs (Intel Xeon).", "r²SCAN+rVV10 relaxation, 2 runs (10 atoms): 13 s (288 k-points, 3 steps) and 16 s (120 k-points, 5 steps) on 16 vCPUs (Intel Xeon).", "r²SCAN+rVV10 single point with band energies (10 atoms, 120 k-points, bands at 117 k-points): 15 s on 16 vCPUs (Intel Xeon).", "Together these used 18 vCPU-minutes."]}}